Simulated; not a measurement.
{"formula": "Ba2PtGa", "space_group": "R3m", "property": "phonon-limited electrical resistivity", "method": {"name": "An attempt at harmonic phonons and their coupling to the electrons by linear response in r²SCAN, without spin–orbit coupling, and then at the Boltzmann equation, whose result our own script scales to the converged plasma energy", "program": "dft", "known_error": "In our tests it gave 0.35 to 1.6 times the measured resistivities of 37 compounds, and typically 0.85 times."}, "notes": ["The DFT code relaxed the crystal again in r²SCAN, where its volume is 4.5% larger and its cell's proportions change by 2%. Linear response gave its harmonic phonons and their coupling to the electrons, on a mesh that stands for a supercell 16 Å wide. The electrons' smearing of 0.4 eV, with which the phonons were calculated, can hide a weak charge-density wave. For the sums over the Fermi surface, the phonons and their coupling were interpolated onto a much denser mesh.", "The second relaxation and the linear response have no dispersion forces."], "caution": "Some of these results are doubtful; see the notes after them.", "structure": {"cell": {"a": 4.483, "c": 25.746}, "sites": [["Ba", "3a", 0, 0, 0], ["Ba", "3a", 0, 0, 0.1649], ["Pt", "3a", 0, 0, 0.4162], ["Ga", "3a", 0, 0, 0.749]], "relaxed_in": "r²SCAN+rVV10", "starting_structure": "a calculated one from the Alexandria database"}, "values": {"resistivity_300K_microohm_cm": null}, "ground_state": {"method": "r²SCAN+rVV10", "program": "dft", "energy_above_hull_meV_per_atom": 28, "magnetic_order": "ferromagnetic", "kind_of_order_is_decided_in_this_method": false}, "notes_on_the_results": {"notes": ["No value is given. The ground state has moments, which a run in PBEsol didn't keep, and this calculation is of the crystal without them.", "The run's numbers follow all the same. They may be far off.", "By the Boltzmann equation, phonons give a perfect crystal 101 μΩ cm at 300 K, as the inverse of its mean conductivity. It is 81.5 in the plane of a and b, and 194 along c.", "Carriers, in r²SCAN: a plasma energy of 2.96 eV, 1.28 states per eV per atom at the Fermi level, and a root mean square speed of 0.32 × 10⁶ m/s. The plasma energy is a root mean square over directions. It is 3.36 in the plane of a and b, and 1.94 along c. The density of states is averaged over much less than 0.1 eV, and a mean over that range differs from it.", "Scattering: λ = 0.67, and λ_tr = 0.81 with each collision counted by how much it turns the current. Half of λ_tr comes from phonons under 8.4 meV. The lifetime, by Drude's formula, is 5.53 fs.", "In μΩ cm, the resistivity is 1207 λ_tr over the square of the plasma energy in eV, times 0.99 for how fully 300 K excites the phonons, and times 0.92 for the rest: the current favours the states that scatter least, and the bands change within kT of the Fermi level. With only the temperature and the phonons' excitation changed, as in Ziman's formula, it rises by 0.342% per K at 300 K, and falls to 22.2 μΩ cm at 77 K, where that formula errs high. Half of the resistivity at 77 K comes from phonons under 7.9 meV.", "The mean free path, weighted by the current, is 2.37 nm. That is so short that a real crystal's resistivity would begin to saturate, below this value. A square wire 8 nm wide along b, the best of three directions at right angles, would have 97.0 μΩ cm, if its walls scatter every electron diffusely. Wires in other directions may differ: in our two tests on cubic metals, they gave up to 7% more in NiAl, and about twice as much in ReO₃.", "By Drude's formula, the resistivity is scaled from the plasma energy on the Fermi surface's mesh to the converged one. The mean free path isn't scaled, and its change with the mesh isn't given. With an eighth of the points on the mesh for the Fermi surface, the resistivity comes out within 1%, and the wire's differs by 1%. The density of states on the mesh for the Fermi surface is 3% above the converged one, so λ is probably about as much too high. The figure that is given for the states at the Fermi level is the converged one, and not the mesh's. There were 2 runs, in which the phonons' mesh, the k-points and the Fermi surface's mesh stood for supercells of the following widths. At 14, 27 and 82 Å, the softest phonons depended much on their interpolation, and λ was 0.68. The run at 16, 32 and 95 Å gave this result. At q = (0, 0, 1.5) and q = (0.5, 0, 0.5) in the reciprocal axes of the cell that is given, where a distortion would double the primitive cell, the phonons are merely interpolated, so an instability there could be missed. Plainly interpolated, some phonons would be imaginary, and only their correction on a finer mesh of k-points makes them real, so λ is rougher than usual.", "The Fermi level lies on a narrow peak, where the density of states is 37% above its mean over about 0.2 eV either way. The smeared phonons don't feel that peak, and scattering would wash it out, so λ may be too high. Spin–orbit coupling is left out, which may matter with Pt.", "The remaining notes are on the crystal's structure and ground state.", "The magnetic order is undecided, since no order with opposed spins was tried. DFT often gives a metal weak moments that the real one lacks, so this one's may not be real."]}, "run_times": {"this_property": ["r²SCAN single point (4 atoms, 64 k-points): 7 s on 4 vCPUs (Intel Xeon).", "r²SCAN relaxation (4 atoms, 338 k-points, 5 steps): 24 s on 4 vCPUs (Intel Xeon).", "r²SCAN relaxation (4 atoms, 1,350 k-points, 4 steps): 17 s on 16 vCPUs (Intel Xeon).", "r²SCAN DFPT electron–phonon coupling with its ground state, Boltzmann resistivity and Eliashberg equations (4 atoms, 128 k-points, 16-point q-mesh, 3,456-point fine k- and q-mesh): 8.2 min on 16 vCPUs (Intel Xeon).", "r²SCAN DFPT electron–phonon coupling with its ground state, Boltzmann resistivity and Eliashberg equations (4 atoms, 200 k-points, 25-point q-mesh, 5,400-point fine k- and q-mesh): 28 min on 60 vCPUs (Intel Xeon).", "Together these used 30 vCPU-hours."]}}